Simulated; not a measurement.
{"formula": "C4H5CoN9", "space_group": "P2_1/c", "property": "relaxed structure and formation energy", "method": {"name": "r²SCAN+rVV10", "program": "dft", "known_error": "On molecular and organic crystals with hydrogen in our tests, none with a Hubbard U, it put 14 formation energies 0.1 eV per atom below their measured enthalpies, and made volumes 5% too small, on average. Its competing phases and elements may have used any of our builds. Put on one zero, their energies agreed within 0.13 meV per atom in nine of ten, but about one magnetic run in fifty ended in another state."}, "notes": ["The hull is built from a list of measured and predicted phases of these elements, in the same method. Most of those were relaxed by a learned potential and then loosely by DFT, which in a few left the potential's cell as it was.", "In our tests the cohesive energies of 22 transition metals missed by 0.4 eV per atom on average, and a compound carries its elements' errors in proportion.", "The formation energy leaves out zero-point energy, which matters with so much hydrogen, and in our tests those of compounds rich in N–H bonds lay 0.06 to 0.19 eV per atom below their measured enthalpies.", "An organic compound can lie far above the hull and still keep, since its bonds change only over high barriers.", "The groups are judged by their atoms' distances, and leave out bonds to metals.", "A label such as C1 counts that element's sites, in the structure's order.", "The formation energy is relative to ferromagnetic fcc Co (lower in r²SCAN+rVV10 than its usual form), graphite, N₂ molecules and H₂ molecules.", "Our list of phases has no other structure of this formula, so none was compared.", "r²SCAN makes azides too stable beside N₂. In our tests without dispersion, 11 metal azides all came out below their measured formation enthalpies (Gray and Waddington, 1956, Proc. R. Soc. Lond. A 235, 106), by 0.5 to 1.1 eV for each N₃ group. So an azide can seem stable though the real one would release energy by giving off N₂.", "Its gap is called direct or indirect in the zone of the magnetic cell, which is twice as large as the crystal's primitive cell and folds its bands.", "Without a U, the gap in r²SCAN+rVV10 of a compound with moments on an open d shell can be several times too narrow.", "r²SCAN+rVV10 can choose the wrong magnetic order, or give one to a crystal that really has none."], "caution": "Some of these results are doubtful; see the notes after them.", "structure": {"cell": {"a": 7.238, "b": 14.03, "c": 9.949, "beta": 129.41}, "sites": [["Co", "4e", 0.1478, 0.0742, 0.4809], ["C", "4e", 0.0335, 0.7406, 0.4672], ["C", "4e", 0.0368, 0.6679, 0.3693], ["C", "4e", 0.2442, 0.247, 0.8778], ["C", "4e", 0.2485, 0.1779, 0.7825], ["N", "4e", 0.1028, 0.1758, 0.3051], ["N", "4e", 0.1083, 0.1846, 0.6079], ["N", "4e", 0.1778, 0.5913, 0.4496], ["N", "4e", 0.2035, 0.5313, 0.1617], ["N", "4e", 0.199, 0.5388, 0.8665], ["N", "4e", 0.3416, 0.5667, 0.8567], ["N", "4e", 0.3722, 0.5825, 0.2184], ["N", "4e", 0.4618, 0.1282, 0.2265], ["N", "4e", 0.478, 0.5991, 0.8409], ["H", "4e", 0.1472, 0.734, 0.6075], ["H", "4e", 0.1595, 0.5358, 0.3773], ["H", "4e", 0.2783, 0.5846, 0.5805], ["H", "4e", 0.3566, 0.2412, 1.0178], ["H", "4e", 0.3623, 0.1162, 0.8435]], "relaxed_in": "r²SCAN+rVV10", "before_relaxation": {"source": "a measured one from the Crystallography Open Database", "space_group": "P2_1/c", "cell": {"a": 7.375, "b": 14.095, "c": 10.18, "beta": 128.95}, "sites": [["Co", "4e", 0.1544, 0.0738, 0.4845], ["C", "4e", 0.0192, 0.7383, 0.4582], ["C", "4e", 0.0217, 0.6663, 0.3618], ["C", "4e", 0.2524, 0.2485, 0.8766], ["C", "4e", 0.2558, 0.1805, 0.7829], ["N", "4e", 0.1141, 0.174, 0.3073], ["N", "4e", 0.1188, 0.1869, 0.6126], ["N", "4e", 0.1608, 0.5895, 0.4416], ["N", "4e", 0.1951, 0.5317, 0.1565], ["N", "4e", 0.2036, 0.5402, 0.8662], ["N", "4e", 0.3429, 0.567, 0.8562], ["N", "4e", 0.3651, 0.5802, 0.2248], ["N", "4e", 0.4702, 0.1251, 0.212], ["N", "4e", 0.4774, 0.5974, 0.8401], ["H", "4e", 0.1181, 0.7326, 0.5752], ["H", "4e", 0.1625, 0.5453, 0.3841], ["H", "4e", 0.2472, 0.5849, 0.5497], ["H", "4e", 0.3495, 0.2412, 0.9933], ["H", "4e", 0.3544, 0.1285, 0.8372]]}}, "values": {"formation_energy_eV_per_atom": 0.129, "energy_above_hull_meV_per_atom": 290, "cohesive_energy_eV_per_atom": 4.64, "band_gap_eV": 1.46, "gap_is_direct": true, "least_direct_gap_eV": 1.46, "density_g_per_cm3": 2.03, "volume_Å3_per_atom": 10.27, "magnetic_order": "antiferromagnetic", "kind_of_order_is_decided_in_this_method": true, "net_moment_μB_per_formula_unit": 0.0, "covalent_groups_of_non_metals_per_formula_unit": {"C4H5N3": 1, "N3": 2}, "dimensions_of_bonding": 3, "is_polar": false, "nearest_neighbours_Å": {"N–H": 1.01, "C–H": 1.08, "N–N": 1.15, "C–N": 1.32, "Co–N": 2.06}, "neighbours": {"Co": "6 N at 2.06 to 2.16 Å [CoN₆ octahedron, angles 82 to 99°; 2 more N at 2.86 to 2.94 Å]", "C1, C3 and C4": "1 H at 1.08 Å, 1 N at 1.32 to 1.35 Å and 1 C at 1.37 to 1.42 Å (N–C–C 121 to 123°)", "C2": "2 N at 1.34 and 1.35 Å and 1 C at 1.42 Å", "N1 and N2": "2 C at 1.32 to 1.35 Å (117 to 118° apart) and 1 Co at 2.11 to 2.13 Å", "N3": "2 H at 1.01 and 1.02 Å (120° apart) and 1 C at 1.34 Å", "N4": "1 N at 1.20 Å and 2 Co at 2.06 and 2.16 Å", "N5 and N9": "1 N at 1.16 to 1.18 Å and 1 Co at 2.12 Å (N–N–Co 124 to 140°)", "N6 and N7": "2 N at 1.15 to 1.20 Å (176 to 177° apart)", "N8": "1 N at 1.15 Å", "H1, H4 and H5": "1 C at 1.08 Å", "H2": "1 N at 1.01 Å, facing 1 N at 2.36 Å (N–H···N 129°)", "H3": "1 N at 1.02 Å, facing 1 N at 2.02 Å (N–H···N 169°)"}, "shortest_distances_of_other_pairs_Å": {"Co–Co": 3.18}, "lowest_mixture_of_other_formulas": [{"formula": "C3H6N6", "space_group": "P2_1/c", "share_of_atoms": 0.658, "formation_energy_eV_per_atom": -0.23}, {"formula": "N2", "space_group": "P4_2/mnm", "share_of_atoms": 0.21, "formation_energy_eV_per_atom": -0.047, "structure_is_from": "the Materials Project"}, {"formula": "C", "share_of_atoms": 0.079}, {"formula": "Co", "share_of_atoms": 0.053}], "energy_above_that_mixture_meV_per_atom": 290}, "measured": ["Measured at an unlisted temperature: a = 7.375 Å, b = 14.095 Å, c = 10.180 Å and β = 128.95° (Inorganic Chemistry, 2011; COD 4325829). The relaxed volume is 5.2% smaller. In the measured cell, the relaxed fractional coordinates put every atom but H within 0.20 Å of its measured place, and every H within 0.26 Å. A measured place of H is often rough, above all where it was found with X-rays, which hardly see H and put it too near the atom that it is bonded to.", "Measured: volume 10.83 Å³/atom (293 K, diffraction)."], "notes_on_the_results": {"notes": ["DFT reaches this structure both by itself and after a learned potential has taken the relaxation's first steps. No distortion of lower symmetry was looked for, except any that an order of spins or orbitals brings, so the crystal may be unstable against one.", "Its volume ends 5% smaller than in the measured structure from which it began.", "Through its 6 N, Co shares an edge with 1 Co. That count leaves out C."]}, "run_times": {"relaxation_and_ground_state": ["The learned potential PET-OMat, first guess at the structure, which DFT may not use (76 atoms): 41 s on 4 vCPUs (AMD EPYC).", "r²SCAN+rVV10 single point, 19 runs: from 9 s (76 atoms, 8 k-points, light settings) to 2.2 min (152 atoms, 36 k-points, spin-polarised) on 16 vCPUs, summing to 13 min.", "r²SCAN+rVV10 relaxation, 4 runs (spin-polarised): from 47 s (76 atoms, 24 k-points, 2 steps) to 3.1 min (152 atoms, 8 k-points, 11 steps) on 16 vCPUs (AMD EPYC), summing to 7.0 min.", "r²SCAN+rVV10 single point with band energies, 2 runs (152 atoms, 36 k-points, spin-polarised): 2.4 min (bands at 10 k-points) and 3.9 min (bands at 40 k-points) on 16 vCPUs (AMD EPYC).", "Together these used 7.0 vCPU-hours."]}}